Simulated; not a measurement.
{"formula": "Ag2Ni2AsO6", "space_group": "C2/m", "property": "surface energy and work function", "of": {"face": "(1 3 -1)", "termination": "O, with 2 O at 0.16 Å beneath it as cut"}, "method": {"name": "r²SCAN on a slab", "program": "dft", "known_error": "In our r²SCAN tests on four faces of Fe and Ni, work functions were 0.25 to 1.0 eV too low, and Fe's mean surface energy matched measurement; other magnets' are untested."}, "notes": ["The slab was started in the crystal's magnetic order, and no other was tried at the face.", "The surface stress is rough: in our test on one face of a metal, it went from 0.8 to 1.9 N/m with the mesh and the thickness.", "The moments are sizes, for each element's outermost atoms, however deep those lie. Each is within a sphere whose radius is about 0.4 of its atom's shortest bond, so a change in that bond at the face changes the value by that alone.", "The cut breaks 7.1 Ni–O (2.01 to 2.04 Å), 3.6 Ag–Ag (2.84 to 2.95 Å) and 3.6 As–O (1.88 Å) bonds per nm², for the two new faces together.", "The slab's atoms weren't shaken in DFT, so any distortion that orders the orbitals at the face may have been missed. In our tests with a U on six faces whose ions have a choice of orbitals, shaking lowered two surface energies, by 12 and 23%.", "The slab is bare and stoichiometric. A learned potential (PET-OMat) chose its cut and starting positions, from which r²SCAN relaxed it. A reconstruction may have been missed, and no other thickness was tried.", "The remaining notes are on the crystal's structure and ground state.", "Without a U, r²SCAN can turn an insulating oxide or halide with moments into a metal.", "r²SCAN can give a metal moments that are too large, or that the real one lacks, and can choose the wrong order."], "caution": "Some of these results are doubtful; see the notes after them.", "values": {"surface_energy_J_per_m2": 0.66, "work_function_eV": 5.62, "tensile_surface_stress_averaged_over_directions_N_per_m": 1.4, "outer_atoms_move_out_from_slab_middle_A": {"O": -0.12}, "moment_within_spheres_of_topmost_atoms_μB": {"Ni": {"least": 0.87, "greatest": 1.43}}, "their_moment_within_spheres_in_the_crystal_μB": {"Ni": 1.34}}, "structure": {"cell": {"a": 4.974, "b": 8.836, "c": 6.19, "beta": 98.28}, "sites": [["Ag", "4g", 0, 0.1605, 0], ["Ni", "4h", 0, 0.3369, 0.5], ["As", "2c", 0, 0, 0.5], ["O", "4i", 0.331, 0, 0.6622], ["O", "8j", 0.1309, 0.156, 0.3375]], "relaxed_in": "r²SCAN", "starting_structure": "a calculated one from the Alexandria database", "slab": {"atoms": 55, "thickness_A": 12.0, "surface_cell": {"a": 7.36, "b": 8.27, "gamma": 112.9}}}, "ground_state": {"method": "r²SCAN", "program": "dft", "energy_above_hull_meV_per_atom": 35, "magnetic_order": "ferromagnetic", "kind_of_order_is_decided_in_this_method": false}, "notes_on_the_results": {"notes": ["In r²SCAN+U (U = 2.4 eV on Ni) the crystal is a metal. Here it's relaxed and cut without the U, which our slabs keep only for closed shells, or for magnets with a clear gap. The slab's d or f electrons may still have settled in other orbitals than the crystal's, which isn't checked directly.", "The remaining notes are on the crystal's structure and ground state.", "The magnetic order is undecided, since the lowest states are too close to rank with confidence.", "The ground state's Fermi level lies about 0.3 eV below a gap of about 1.1 eV, with 1 hole between them for every 11 atoms."]}, "run_times": {"this_property": ["The learned potential PET-OMat, first guess at the structure, which DFT may not use (11 atoms): 10 s on 4 vCPUs (AMD EPYC).", "The learned potential PET-OMat, screening and relaxations of candidate slabs, 3 runs (at most 96 atoms): from 62 s (1 face) to 5.6 min (14 faces) on 16 vCPUs (AMD EPYC), summing to 8.0 min.", "r²SCAN relaxation in a fixed cell, 3 runs (spin-polarised, cell with vacuum): from 3.3 min (33 atoms, 48 k-points, 10 steps) to 4.6 min (55 atoms, 25 k-points, 7 steps) on 16 vCPUs (Intel Xeon), summing to 11 min.", "r²SCAN single point, 6 runs (spin-polarised): from 48 s (11 atoms, 11×11×11 k-mesh) to 5.2 min (55 atoms, 56 k-points, cell with vacuum) on 16 vCPUs (Intel Xeon), summing to 15 min.", "r²SCAN single point with band energies (22 atoms, 121 k-points, bands at 38 k-points, spin-polarised, cell with vacuum): 2.9 min on 16 vCPUs (Intel Xeon).", "Together these used 10 vCPU-hours.", "These runs were for 3 cuts of its faces together."]}}